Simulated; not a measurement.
{"subject": "A step of wet etching: the Si–Cl bond of SiCl(OH)₂–Cl, attacked in water by HF₂⁻, with 3 further water molecules", "context": "The molecule can be a dissolved product of etching. The etchant is met in buffered and dilute HF. Clusters and etchants are crossed systematically, so this needn't be a workable etch, and one step's rate isn't a film's etch rate.", "cluster_smiles": "O[Si:1](O)(Cl)[Cl:2]", "etchant_smiles": "[F-:3].F", "numbered_atoms": "1 is the centre, 2 leaves it, and 3 or an atom like it attacks. Protons on N, O, S and halogens are free to move, so the names are of the starting forms.", "total_charge": -1, "method": {"search": "A learned potential (OrbMol-v2), with a correction for the solvent that we fitted to DFT, searched at random for the complexes, intermediates and saddles, with protons passing directly or by way of the other molecules. It kept only paths on which the named etchant breaks the named bond, though a water may bind the centre too, and which leave the cluster's other bonds whole. So an attack by another of the molecules, on another bond or on a capping group may be faster. Most of that search ran on a quicker network that we taught to copy the potential, which then refined the lowest. All structures are closed shells, so no path by way of radicals, or of the solid's own electrons and holes, was searched.", "structures_and_vibrations": "B3LYP-D4 in PySCF, in a C-PCM continuum of water with SMD's radii (but at least 2 Å for metals), then converged the lowest candidates, followed each saddle downhill to both its ends by relaxations in short steps, and gave the vibrations, by differences of its forces. Its basis is def2-SVP on H to F, and def2-TZVP on heavier atoms without the main groups' f functions, with diffuse functions on N, chalcogens and halogens. Every structure, vibration and energy here is from DFT or beyond. ", "energies": "Final energies are single points by PySCF, in the def2-TZVPD basis with density fitting, in SMD's continuum of water at 25 °C, with SMD18's radii for Br and I and at least 2 Å for each metal. Elements past Kr have def2's scalar-relativistic core potentials, and there is no other relativity, no spin–orbit coupling and no counterpoise correction. The second continuum is C-PCM, with 1.2 times the van der Waals radii (1.32 Å for H, and at least 2.4 Å for metals) and no surface tensions. The values in a vacuum are on the same structures. There most ions with two or more negative charges don't bind their last electrons, which only the basis holds in. CCSD(T) is a composite estimate of its basis limit in a vacuum, with ωB97M-V's solvation energy added: Hartree–Fock in quadruple zeta, MP2's correlation extrapolated from triple and quadruple zeta (both by PySCF), and Psi4's DLPNO-CCSD(T) less its local MP2 in triple zeta, with its normal cut-offs, but for a tight one on pairs and looser ones on triples. The bases are jun-cc-pV(n+d)Z for H, B to F and Al to Cl, cc-pwCVnZ for the d block, and aug-cc-pwCVnZ less its highest diffuse shell for the heavier p block, with core potentials from Cu on. The d block's outer cores and the heavier p block's d shells are correlated, and other cores are frozen. On 14 small reactions of ours, the local approximation was 0.014 eV (0.6% of their mean size) from canonical CCSD(T) on average, and at most 0.04 eV (3%), and bound every complex a little too weakly.", "charges_and_bond_orders": "Charges, Wiberg's bond orders (both in intrinsic atomic orbitals) and frontier levels are ωB97M-V's in SMD. Atoms are numbered by their lines in that point's own structure, and angles are in degrees.", "free_energies": "A free energy adds to each method's energy the zero-point and thermal terms of a rigid rotor and harmonic oscillator, with Grimme's free-rotor entropy for soft modes, at 1 mol/L. Each state is the lowest arrangement that was found for it, with no symmetry number or entropy of conformers, so values are for one bond. Changes of conformer and of hydrogen bonds, the moves of protons away from an intermediate's centre or within the reactants' and products' complexes, and a metal's uptake of water are all taken to be fast.", "barriers_and_rates": "The barrier is the largest rise in free energy along the path, from the separate reactants, their complex, or any intermediate that is reached before that rise's top. B3LYP-D4, with estimated thermal terms, judges which minima off the path are so reached. But where such a minimum seemed deep enough to raise the barrier, and its way in lay within about 30 kJ/mol of that top, ωB97M-V at 25 °C settles it for all methods. Every method's barrier is along the path that is lowest by ωB97M-V, which needn't be its own lowest. Rates are Eyring's, with no tunnelling or recrossing. The continuum is that of pure water at 25 °C at every temperature, which is a rough stand-in for a hot or concentrated bath, and its own entropy is counted in the energy. Bringing molecules together costs a gas's entropy here, so a barrier from the separate reactants probably grows too fast with temperature, by roughly 15 kJ/mol in 100 K, and these rates give no reliable activation energy."}, "known_errors": "These calculations missed their check against measurements, in every method. On 31 measured rates of molecules in water, ωB97M-V's barriers are 13 kJ/mol (17%) off on average, which is over a hundredfold in rate. It orders 49 of 53 clearly different pairs of molecules' rates rightly, but its differences are about as far off as the measured ones are large. Against 19 etch rates of Si, Ge and their compounds, each taken as one site's barrier, it's 27 kJ/mol (30%) off, and orders only 16 of 21 clear pairs rightly, so it doesn't predict selectivities. Its 22 activation energies are 30 kJ/mol (51%) too low on average. No molecule tested an oxidation, fluoride's attack on Si, or any bond of Si or Ge but Si–O, and nothing tested HfO₂, ZrO₂, a low-k film or any III–V compound but AlN. In our own tests, three new searches in place of the one, with an earlier and less thorough way of following them up, moved 102 barriers by 4 kJ/mol (6%) on average, 13 of them by over 10, and by at most 26. Converging and vibrating the structures again in a triple-zeta basis on every atom moved 21 smaller cases' barriers by 1.2 kJ/mol (1.4%) on average, and by at most 4. The forces leave out the grid's response. Adding it, on a finer grid, moved 34 structures' free energies by 0.3 kJ/mol on average (0.4% of a typical barrier), and by at most 3.", "separate_reactants": {"about": "The zero of every level is the cluster alone at 1 mol/L, and the etchant together with its waters at 1 mol/L, each in the continuum. The etchant's waters are arranged as in a further search, for forms with fewer hydrogen bonds, whose softer vibrations lower the free energy. ", "cluster": {"centre": "Si2", "centre's_charge": 1.62, "centre's_neighbours": [{"atoms": "Si2–Cl5", "group": "Cl, which leaves", "length_ang": 2.059, "bond_order": 0.86, "charge": -0.35, "hydrogen_bonds_accepted": 0}, {"atoms": "Si2–O1", "group": "OH", "length_ang": 1.615, "bond_order": 0.78, "charge": -0.9, "hydrogen_bonds_accepted": 0, "angle_from_the_leaving_atom": 111}, {"atoms": "Si2–O3", "group": "OH", "length_ang": 1.616, "bond_order": 0.78, "charge": -0.9, "hydrogen_bonds_accepted": 0, "angle_from_the_leaving_atom": 111}, {"atoms": "Si2–Cl4", "group": "Cl", "length_ang": 2.059, "bond_order": 0.86, "charge": -0.35, "hydrogen_bonds_accepted": 0, "angle_from_the_leaving_atom": 107}], "highest_filled_eV": -11.418, "lowest_empty_eV": 0.507}, "etchant_with_its_waters": {"molecules": "HF₂⁻ + 3 H₂O", "highest_filled_eV": -11.33, "imaginary_modes_counted_as_real_per_cm": ["52i"]}}, "mechanism": "associative: the centre takes a new group, and the bond breaks afterwards", "lowest_path_found": [{"point": "the reactants' complex", "molecules": "SiH₂O₂Cl₂ + HF₂⁻ + 3 H₂O", "free_energy_at_25_C_kJ_per_mol": {"ωB97M-V": 11.4, "PBE0-D3(BJ)": 3.7, "r²SCAN-D4": 0.2, "LC-ωPBE-D3(BJ)": 14.4, "CCSD(T)": 15.9, "ωB97M-V in C-PCM": 2.1}, "energy_without_thermal_terms_by_ωB97M-V_kJ_per_mol": -62.4, "centre": "Si2", "centre's_charge": 1.6, "centre's_neighbours": [{"atoms": "Si2–Cl5", "group": "Cl, which leaves", "length_ang": 2.079, "bond_order": 0.82, "charge": -0.38, "hydrogen_bonds_accepted": 0}, {"atoms": "Si2–O1", "group": "OH", "length_ang": 1.61, "bond_order": 0.8, "charge": -0.94, "hydrogen_bonds_accepted": 0, "angle_from_the_leaving_atom": 109}, {"atoms": "Si2–O3", "group": "OH", "length_ang": 1.607, "bond_order": 0.81, "charge": -0.94, "hydrogen_bonds_accepted": 0, "angle_from_the_leaving_atom": 109}, {"atoms": "Si2–Cl4", "group": "Cl", "length_ang": 2.062, "bond_order": 0.85, "charge": -0.36, "hydrogen_bonds_accepted": 0, "angle_from_the_leaving_atom": 107}]}, {"point": "saddle 1", "what": "Between the two ends of its descents, Si2–F6 forms.", "unstable_mode_per_cm": "198i", "that_mode_mostly_changes": ["Si2–F6"], "free_energy_at_25_C_kJ_per_mol": {"ωB97M-V": 41.2, "PBE0-D3(BJ)": 42.8, "r²SCAN-D4": 32.6, "LC-ωPBE-D3(BJ)": 49.8, "CCSD(T)": 50.0, "ωB97M-V in C-PCM": 34.3}, "energy_without_thermal_terms_by_ωB97M-V_kJ_per_mol": -37.0, "centre": "Si2", "centre's_charge": 1.6, "centre's_neighbours": [{"atoms": "Si2–Cl5", "group": "Cl, which leaves", "length_ang": 2.129, "bond_order": 0.75, "charge": -0.44, "hydrogen_bonds_accepted": 0}, {"atoms": "Si2–O1", "group": "OH", "length_ang": 1.614, "bond_order": 0.81, "charge": -0.93, "hydrogen_bonds_accepted": 0, "angle_from_the_leaving_atom": 99}, {"atoms": "Si2–O3", "group": "OH", "length_ang": 1.638, "bond_order": 0.76, "charge": -0.91, "hydrogen_bonds_accepted": 0, "angle_from_the_leaving_atom": 97}, {"atoms": "Si2–Cl4", "group": "Cl", "length_ang": 2.084, "bond_order": 0.82, "charge": -0.38, "hydrogen_bonds_accepted": 0, "angle_from_the_leaving_atom": 100}, {"atoms": "Si2–F6", "group": "F", "length_ang": 2.322, "bond_order": 0.17, "charge": -0.66, "hydrogen_bonds_accepted": 2, "angle_from_the_leaving_atom": 173}]}, {"point": "intermediate 1", "what": "an adduct", "molecules": "SiH₂O₂Cl₂F⁻ + HF + 3 H₂O", "free_energy_at_25_C_kJ_per_mol": {"ωB97M-V": -10.5, "PBE0-D3(BJ)": -8.5, "r²SCAN-D4": -16.1, "LC-ωPBE-D3(BJ)": 2.4, "CCSD(T)": -6.2, "ωB97M-V in C-PCM": -24.4}, "energy_without_thermal_terms_by_ωB97M-V_kJ_per_mol": -87.1, "centre": "Si2", "centre's_charge": 1.72, "centre's_neighbours": [{"atoms": "Si2–Cl5", "group": "Cl, which leaves", "length_ang": 2.331, "bond_order": 0.53, "charge": -0.54, "hydrogen_bonds_accepted": 1}, {"atoms": "Si2–O1", "group": "OH", "length_ang": 1.625, "bond_order": 0.79, "charge": -0.93, "hydrogen_bonds_accepted": 0, "angle_from_the_leaving_atom": 93}, {"atoms": "Si2–O3", "group": "OH", "length_ang": 1.662, "bond_order": 0.7, "charge": -0.88, "hydrogen_bonds_accepted": 1, "angle_from_the_leaving_atom": 88}, {"atoms": "Si2–Cl4", "group": "Cl", "length_ang": 2.281, "bond_order": 0.59, "charge": -0.55, "hydrogen_bonds_accepted": 0, "angle_from_the_leaving_atom": 175}, {"atoms": "Si2–F6", "group": "F", "length_ang": 1.624, "bond_order": 0.59, "charge": -0.59, "hydrogen_bonds_accepted": 0, "angle_from_the_leaving_atom": 87}]}, {"point": "saddle 2", "what": "Between the two ends of its descents, Si2–Cl5 breaks.", "unstable_mode_per_cm": "130i", "that_mode_mostly_changes": ["Si2–Cl5"], "free_energy_at_25_C_kJ_per_mol": {"ωB97M-V": -5.6, "PBE0-D3(BJ)": -2.6, "r²SCAN-D4": -11.9, "LC-ωPBE-D3(BJ)": 9.4, "CCSD(T)": 0.3, "ωB97M-V in C-PCM": -21.2}, "energy_without_thermal_terms_by_ωB97M-V_kJ_per_mol": -81.4, "centre": "Si2", "centre's_charge": 1.76, "centre's_neighbours": [{"atoms": "Si2–Cl5", "group": "Cl, which leaves", "length_ang": 2.662, "bond_order": 0.31, "charge": -0.67, "hydrogen_bonds_accepted": 1}, {"atoms": "Si2–O1", "group": "OH", "length_ang": 1.609, "bond_order": 0.82, "charge": -0.92, "hydrogen_bonds_accepted": 0, "angle_from_the_leaving_atom": 87}, {"atoms": "Si2–O3", "group": "OH", "length_ang": 1.648, "bond_order": 0.72, "charge": -0.88, "hydrogen_bonds_accepted": 1, "angle_from_the_leaving_atom": 83}, {"atoms": "Si2–Cl4", "group": "Cl", "length_ang": 2.164, "bond_order": 0.71, "charge": -0.47, "hydrogen_bonds_accepted": 0, "angle_from_the_leaving_atom": 175}, {"atoms": "Si2–F6", "group": "F", "length_ang": 1.612, "bond_order": 0.61, "charge": -0.58, "hydrogen_bonds_accepted": 0, "angle_from_the_leaving_atom": 81}]}, {"point": "the products' complex", "molecules": "SiH₂O₂ClF₂⁻ + Cl⁻ + H₃O⁺ + 2 H₂O", "free_energy_at_25_C_kJ_per_mol": {"ωB97M-V": -62.8, "PBE0-D3(BJ)": -60.9, "r²SCAN-D4": -75.4, "LC-ωPBE-D3(BJ)": -44.4, "CCSD(T)": -59.1, "ωB97M-V in C-PCM": -76.4}, "energy_without_thermal_terms_by_ωB97M-V_kJ_per_mol": -154.6, "centre": "Si2", "centre's_charge": 1.9, "centre's_neighbours": [{"atoms": "Si2–Cl5", "group": "Cl, which leaves", "length_ang": 5.099, "bond_order": 0, "charge": -0.78, "hydrogen_bonds_accepted": 2}, {"atoms": "Si2–O1", "group": "OH", "length_ang": 1.651, "bond_order": 0.73, "charge": -0.88, "hydrogen_bonds_accepted": 1}, {"atoms": "Si2–O3", "group": "OH", "length_ang": 1.664, "bond_order": 0.69, "charge": -0.86, "hydrogen_bonds_accepted": 1}, {"atoms": "Si2–Cl4", "group": "Cl", "length_ang": 2.415, "bond_order": 0.48, "charge": -0.62, "hydrogen_bonds_accepted": 0}, {"atoms": "Si2–F6", "group": "F", "length_ang": 1.665, "bond_order": 0.53, "charge": -0.62, "hydrogen_bonds_accepted": 1}, {"atoms": "Si2–F7", "group": "F", "length_ang": 1.619, "bond_order": 0.61, "charge": -0.59, "hydrogen_bonds_accepted": 0}]}], "barrier": {"at_25_C_kJ_per_mol": {"ωB97M-V": 41.2, "PBE0-D3(BJ)": 42.8, "r²SCAN-D4": 32.6, "LC-ωPBE-D3(BJ)": 49.8, "CCSD(T)": 50.0, "ωB97M-V in C-PCM": 34.3}, "range_over_the_methods_kJ_per_mol": 17.4, "that_range_as_percent_of_ωB97M-V's_barrier": 42, "by_ωB97M-V_it_runs": "from the separate reactants to saddle 1", "its_parts_by_ωB97M-V_kJ_per_mol": {"energy_in_a_vacuum": -93.1, "the_continuum": 56.1, "zero_point_energy": 14.1, "thermal_enthalpy": -7.6, "minus_T_times_entropy": 71.7}, "the_same_rise_by_the_structures'_B3LYP-D4_kJ_per_mol": 47.7}, "rates": [{"celsius": 25, "barrier_by_ωB97M-V_kJ_per_mol": 41.2, "log10_of_the_rate_per_second_with_1_mol_per_L_of_etchant": {"ωB97M-V": 5.6, "PBE0-D3(BJ)": 5.3, "r²SCAN-D4": 7.1, "LC-ωPBE-D3(BJ)": 4.1, "CCSD(T)": 4.0, "ωB97M-V in C-PCM": 6.8}, "log10_of_the_dilute_rate_constant_from_the_separate_reactants_by_ωB97M-V_L_per_mol_s": 5.6}, {"celsius": 80, "barrier_by_ωB97M-V_kJ_per_mol": 54.0, "log10_of_the_rate_per_second_with_1_mol_per_L_of_etchant": {"ωB97M-V": 4.9, "PBE0-D3(BJ)": 4.7, "r²SCAN-D4": 6.2, "LC-ωPBE-D3(BJ)": 3.6, "CCSD(T)": 3.6, "ωB97M-V in C-PCM": 5.9}}], "net_reaction": {"about": "That bond's reaction with the neutral reagent, between separate molecules in the continuum with no explicit water, each at 1 mol/L but for water, which is pure. Against eight measured equilibria, ωB97M-V's net reactions are 28 kJ/mol (109%) too favourable for the four in which HF replaces a borate's OH, and 6 (47%) off on average for the rest. Against the NBS tables (Wagman et al., J. Phys. Chem. Ref. Data 11, Suppl. 2, 1982), ωB97M-V in SMD hydrates a lone HF 14 kJ/mol (43%) too weakly, and a water 4 kJ/mol (16%) too strongly, which by itself makes the side with HF too high.", "smiles": "F + O[Si](O)(Cl)Cl >> Cl + O[Si](O)(F)Cl", "free_energy_at_25_C_kJ_per_mol": {"ωB97M-V": -44.6, "PBE0-D3(BJ)": -37.6, "r²SCAN-D4": -46.5, "LC-ωPBE-D3(BJ)": -41.6, "CCSD(T)": -45.1, "ωB97M-V in C-PCM": -48.2}, "energy_without_thermal_terms_by_ωB97M-V_kJ_per_mol": -39.8}, "other_saddles_or_held_points": {"about": "These are the structures' own B3LYP-D4 energies, with no thermal terms, above the reactants' complex. None is on the paths above.", "list": [{"between": ["the reactants' complex", "the products' complex"], "is_a_saddle": true, "energy_kJ_per_mol": 60.7, "changing_bonds_ang": ["Si–F 2.29", "F–H 1.18", "F–H 1.11"]}]}, "starts_in_the_search": 9273, "series": ["Si–Cl, with OH or Cl on the centre, in which what changes is the number of Cl groups on the centre", "SiCl(OH)₂–Cl with each etchant"], "structures_ang": {"the separate cluster": ["O -0.003 -1.435 -0.585", "Si -0.034 0.026 0.104", "O 0.515 1.027 -1.039", "Cl 1.144 0.091 1.791", "Cl -1.937 0.537 0.700", "H -0.291 -2.225 -0.101", "H 0.605 1.978 -0.870"], "the reactants' complex": ["O 0.786 1.477 1.861", "Si 0.152 0.119 2.451", "O 0.815 -1.264 1.972", "Cl 0.369 0.217 4.499", "Cl -1.889 0.083 2.057", "F 2.319 0.109 -1.592", "F 1.030 1.798 -0.646", "O -1.663 -1.330 -1.467", "O -1.463 1.397 -1.511", "O 0.818 -1.943 -0.518", "H 0.884 1.613 0.867", "H 0.805 -1.536 0.988", "H 1.758 0.877 -1.178", "H -1.634 -0.339 -1.507", "H -1.799 -1.615 -2.383", "H -2.058 1.799 -0.861", "H -0.553 1.592 -1.179", "H 1.406 -1.297 -0.962", "H -0.083 -1.758 -0.890"], "saddle 1": ["O 0.078 -1.555 -1.174", "Si 1.138 -2.045 -0.060", "O 0.705 -2.487 1.457", "Cl 3.034 -1.200 -0.237", "Cl 1.522 -4.008 -0.789", "F 0.643 -0.021 0.963", "F -2.786 1.330 -0.639", "O -1.838 0.344 1.334", "O -0.398 0.917 -2.000", "O 1.424 2.115 -0.302", "H -0.082 -0.589 -1.394", "H 0.506 -1.701 1.997", "H -0.844 0.214 1.200", "H -2.392 0.922 0.226", "H -1.934 0.922 2.108", "H -1.276 1.147 -1.635", "H 0.236 1.478 -1.491", "H 1.075 2.886 0.169", "H 1.190 1.332 0.265"], "intermediate 1": ["O 0.588 1.721 -0.617", "Si -1.025 1.671 -0.807", "O -2.050 0.995 0.313", "Cl -1.257 3.722 0.161", "Cl -0.963 -0.396 -1.885", "F -1.672 2.267 -2.172", "F 2.494 -2.052 0.396", "O 2.537 0.029 -1.394", "O 0.119 -2.328 0.391", "O -1.100 -0.824 2.236", "H 1.188 1.007 -0.959", "H -2.420 1.658 0.919", "H 1.458 -2.177 0.418", "H 3.352 0.541 -1.269", "H 2.608 -0.715 -0.758", "H -0.210 -1.823 -0.387", "H -0.303 -1.855 1.164", "H -1.484 -0.196 1.585", "H -1.862 -1.245 2.663"], "saddle 2": ["O 0.569 1.719 -0.594", "Si -1.030 1.815 -0.734", "O -2.035 1.016 0.300", "Cl -1.250 3.792 0.116", "Cl -0.922 -0.563 -1.928", "F -1.662 2.207 -2.164", "F 2.470 -2.139 0.293", "O 2.526 0.060 -1.321", "O 0.102 -2.344 0.361", "O -1.004 -0.768 2.232", "H 1.154 0.986 -0.930", "H -2.559 1.601 0.874", "H 1.416 -2.239 0.347", "H 3.317 0.578 -1.107", "H 2.577 -0.732 -0.741", "H -0.234 -1.835 -0.424", "H -0.274 -1.844 1.138", "H -1.404 -0.144 1.588", "H -1.756 -1.168 2.695"], "the products' complex": ["O 0.653 -1.655 0.975", "Si -0.601 -1.870 -0.078", "O -0.803 -0.935 -1.440", "Cl 0.850 -3.278 -1.398", "Cl 2.295 2.180 -1.177", "F -1.625 -0.909 0.817", "F -1.546 -3.174 0.088", "O 1.409 1.010 1.645", "O -1.125 1.857 1.199", "O -0.618 1.691 -1.261", "H 0.387 1.877 -1.302", "H -0.321 -1.256 -2.219", "H 1.209 0.068 1.459", "H 1.790 1.350 0.802", "H -0.888 1.838 -0.252", "H -1.602 1.014 1.311", "H -0.200 1.631 1.497", "H 1.462 -2.136 0.739", "H -0.724 0.698 -1.405"]}, "run_times": ["search by a learned potential (OrbMol-v2) plus a model of solvation, 2 runs (12 to 19 atoms): 333 to 1,066 s each on 16 vCPUs (AMD EPYC).", "convergence of saddles, with the descents to their ends, by B3LYP-D4 in C-PCM water, in PySCF, 3 runs (19 atoms): 408 to 606 s each on 8 vCPUs (AMD EPYC, Intel Xeon).", "relaxation of the lowest candidates by B3LYP-D4 in C-PCM water, in PySCF, 3 runs (19 atoms): 265 to 362 s each on 8 vCPUs (Intel Xeon).", "vibrations by B3LYP-D4 in C-PCM water, in PySCF, 5 runs (19 atoms): 329 to 420 s each on 16 vCPUs (AMD EPYC, Intel Xeon).", "def2-TZVPD single points in PySCF, in four functionals in SMD water, and in ωB97M-V also in C-PCM and a vacuum, 11 runs (2 to 19 atoms): 9 to 667 s each on 4 vCPUs (AMD EPYC, Intel Xeon).", "search by a learned potential (OrbMol-v2) plus a model of solvation, 4 runs (2 to 7 atoms): 9 to 127 s each on 4 vCPUs (AMD EPYC).", "relaxation of the lowest candidates by B3LYP-D4 in C-PCM water, in PySCF, 5 runs (2 to 12 atoms): 12 to 105 s each on 4 vCPUs (AMD EPYC).", "vibrations by B3LYP-D4 in C-PCM water, in PySCF, 5 runs (2 to 12 atoms): 7 to 189 s each on 4 vCPUs (AMD EPYC)."]}